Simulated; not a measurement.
{"formula": "C6H6Li2O6", "space_group": "C2/m", "property": "spin–orbit splittings at the band edges", "method": {"name": "r²SCAN with spin–orbit coupling", "program": "dft", "known_error": "In our tests on 11 semiconductors with no atom heavier than tellurium, r²SCAN's split-off energies were typically 5% under the measured ones (in Carrier and Wei, arXiv:cond-mat/0403409), while its gaps are usually too narrow, and its spin splittings have had only one test against measurement (Sakano et al., arXiv:1205.3005)."}, "notes": ["The bands, and so the gap, were made self-consistent with spin–orbit coupling, with no atom moved.", "The crystal has an inversion, which with time reversal keeps every level twofold, so no band's spins are split.", "Coordinates of k are in the reciprocal axes of the conventional cell.", "The remaining notes are on the crystal's structure and ground state.", "The gap in r²SCAN+rVV10 is typically 20 to 30% too narrow, by our tests."], "values": {"r²SCAN_gap_without_the_coupling_eV": 1.73, "r²SCAN_gap_with_the_coupling_eV": 1.73, "valence_top_at": "near k = (0.92, 0.42, 0)", "conduction_bottom_at": "near k = (0.04, 0.37, 0)", "valence_spin_splitting_meV": 0, "valence_spin_splitting_coefficient_α_eV_Å": 0, "conduction_spin_splitting_meV": 0, "conduction_spin_splitting_coefficient_α_eV_Å": 0}, "structure": {"cell": {"a": 15.827, "b": 6.237, "c": 7.889, "beta": 116.31}, "sites": [["Li", "4i", 0.101, 0, 0.0493], ["Li", "4i", 0.2828, 0, 0.9333], ["H", "4i", 0.1649, 0, 0.5212], ["H", "4i", 0.4874, 0, 0.1684], ["H", "8j", 0.175, 0.3175, 0.2933], ["H", "8j", 0.2445, 0.174, 0.2476], ["C", "4i", 0.0165, 0, 0.336], ["C", "4i", 0.0832, 0, 0.6795], ["C", "4i", 0.0948, 0, 0.5143], ["C", "4i", 0.4112, 0, 0.3355], ["C", "4i", 0.4179, 0, 0.5345], ["C", "4i", 0.493, 0, 0.3106], ["O", "4i", 0.0213, 0, 0.1817], ["O", "4i", 0.1491, 0, 0.8456], ["O", "4i", 0.3287, 0, 0.2012], ["O", "4i", 0.3405, 0, 0.5454], ["O", "8j", 0.1857, 0.256, 0.1901]], "relaxed_in": "r²SCAN+rVV10", "starting_structure": "a measured one from the Crystallography Open Database"}, "ground_state": {"method": "r²SCAN+rVV10", "program": "dft", "energy_above_hull_meV_per_atom": 170, "magnetic_order": "none"}, "notes_on_the_results": {"notes": ["Without the coupling, neither edge is a threefold level that lies clear of the other bands, so no split-off energy is given."]}, "run_times": {"this_property": ["r²SCAN single point (40 atoms, 36 k-points): 15 s on 4 vCPUs (AMD EPYC).", "r²SCAN single point (40 atoms, 120 k-points): 9 s on 16 vCPUs (AMD EPYC).", "r²SCAN single point with band energies, 4 runs (40 atoms, 36 k-points): from 7 s (bands at 15 k-points) to 12 s (bands at 80 k-points) on 16 vCPUs (AMD EPYC), summing to 40 s.", "r²SCAN+SOC single point with band energies (40 atoms, 36 k-points, with a search for the band edges over many further k-points): 20 s on 16 vCPUs (AMD EPYC).", "Together these used 19 vCPU-minutes."]}}